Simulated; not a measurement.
{"formula": "LuAlO3", "space_group": "Imma", "property": "surface energy and band edges", "of": {"face": "(1 3 0)", "terminations": ["O, with Al at 0.18 Å beneath it as cut", "LuO, with O at 0.37 Å beneath it as cut"]}, "method": {"name": "r²SCAN on a slab", "program": "dft"}, "notes": ["The cut breaks 13.5 Lu–O (2.27 to 2.66 Å) and 11.2 Al–O (1.87 to 1.92 Å) bonds per nm², for the two new faces together.", "The slab's two sides differ, so its energy and stress are their means, and any pair of numbers is in the order of the terminations.", "The slab is bare and stoichiometric. A learned potential (PET-OMat) chose its cut.", "The remaining notes are on the crystal's structure and ground state.", "The gap in r²SCAN is typically 20 to 30% too narrow, by our tests."], "caution": "Some of these results are doubtful; see the notes after them.", "values": {"mean_surface_energy_J_per_m2": null, "ionisation_energy_eV": null, "electron_affinity_eV": null}, "structure": {"cell": {"a": 5.167, "b": 7.413, "c": 5.179}, "sites": [["Lu", "4e", 0, 0.25, 0.48], ["Al", "4a", 0, 0, 0], ["O", "4e", 0, 0.25, 0.8997], ["O", "8g", 0.25, 0.0557, 0.25]], "relaxed_in": "r²SCAN", "starting_structure": "a guess, made by putting other elements into another crystal's structure, and relaxing or resizing it with learned potentials", "slab": {"atoms": 80, "thickness_A": 17.8, "surface_cell": {"a": 5.18, "b": 8.97, "gamma": 73.2}}}, "ground_state": {"method": "r²SCAN", "program": "dft", "energy_above_hull_meV_per_atom": 57, "magnetic_order": "none"}, "notes_on_the_results": {"notes": ["As cut, the slab has an electric field inside, from a polar cut or from charge that passes between its sides, and it wasn't relaxed. Another termination of this face needn't have one. Such a field tilts a slab's levels, and makes its energy depend on its thickness. So its figures are unreliable, and none is given as a value.", "The remaining notes are on the crystal's structure and ground state.", "Another structure of this formula, one from the Materials Project in space group Pnma, lies 50 meV per atom below the crystal."], "on_the_method": {"known_error": "None applies, since it gives no value."}}, "run_times": {"this_property": ["The learned potential PET-OMat, first guess at the structure, which DFT may not use (10 atoms): 10 s on 4 vCPUs (AMD EPYC).", "The learned potential PET-OMat, screening and relaxations of candidate slabs, 4 runs (at most 128 atoms): from 71 s (1 face) to 5.8 min (12 faces) on 16 vCPUs, summing to 12 min.", "r²SCAN relaxation in a fixed cell, 6 runs (cell with vacuum): from 15 s (40 atoms, 12 k-points, 5 steps) to 2.9 min (100 atoms, 4 k-points, 7 steps) on 16 vCPUs, summing to 8.4 min.", "r²SCAN single point, 19 runs: from 14 s (20 atoms, 88 k-points) to 16 min (100 atoms, 66 k-points, cell with vacuum) on 16 vCPUs, summing to 53 min.", "r²SCAN single point, 6 runs: from 11 s (10 atoms, 132 k-points) to 34 s (10 atoms, 120 k-points) on 4 vCPUs (Intel Xeon), summing to 2.0 min.", "r²SCAN single point with band energies, 3 runs (cell with vacuum): from 45 s (60 atoms, 12 k-points, bands at 29 k-points) to 4.4 min (160 atoms, 8 k-points, bands at 18 k-points) on 16 vCPUs (AMD EPYC), summing to 8.4 min.", "r²SCAN single point with band energies, 2 runs (10 atoms, bands at 1 k-point): 6 s (48 k-points) and 10 s (4×4×4 k-mesh) on 4 vCPUs (Intel Xeon).", "HSE06 single point with band energies (10 atoms, 48 k-points, bands at 1 k-point): 12 s on 16 vCPUs (Intel Xeon).", "HSE06 single point, 3 runs (cell with vacuum): from 44 s (40 atoms, 6 k-points) to 3.6 min (100 atoms, 4 k-points) on 16 vCPUs, summing to 7.1 min.", "Together these used 24 vCPU-hours.", "These runs were for 6 cuts of its faces together."]}}